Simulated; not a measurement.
{"material": "amorphous Si₇₇Al₁₄Mg₉ oxide", "family": "silicate glasses and oxynitrides", "design": {"base": "Si", "second": "Al", "second_percent": 14, "third": "Mg", "third_percent": 9, "fourth": null, "fourth_percent": 0, "nitrogen": 0}, "nominal_atomic_percent": {"Al": 4.93, "Mg": 3.17, "O": 64.79, "Si": 27.11}, "method": "One cell of this glass, which learned potentials quenched from the melt and DFT then relaxed. One cell's values scatter about the glass's. Springs kept the hot anions from pairing. So fast a quench leaves more disorder than a real glass has, and the composition may really crystallise or unmix. VASP then calculated the cells in r²SCAN+rVV10 at one k-point, without spin. A cell counts as relaxed if no force is over 0.15 eV/Å. A learned potential proposes how the ions follow a strain or a field, and directions in which it slides are pinned. That can leave one cell's modulus a fifth too high. The moduli are Voigt's averages, an upper bound. Neighbours are counted within 1.32 times the cation's usual distance to its three nearest anions, and their means are over the cations. The mean bond length averages each kind of bond's median. The formation energy is from the elements' crystals and molecules, whose runs had their own cutoff and k-meshes, with no correction. The electrons' responses are plain r²SCAN's. The spectrum is of independent electrons on a finer mesh, with the empty bands raised by HSE06's shift. Tauc's line is fitted where α is 30,000 to 200,000 per cm, and no gap is given where it ends well below the cells' lowest transitions. The index is at 633 nm, from ε∞ in a finite field, with that spectrum's dispersion.", "check_against_measurements": {"summary": "Against measurements on dense films and bulk glasses of oxides and oxynitrides, this method's mean error, and its root-mean-square error in a change, were: density 1% low and 5% (45 cases); Young's modulus 18% low and 21% (29 cases); index 1% high and 3% (34 cases); dielectric constant κ 3% low and 37% (76 cases); Tauc gap 13% low and 23% (31 cases, and 1 with no value). Over amorphous materials of all sorts, they were 1% high and 2% for 50 bond lengths, and 1% high and 13% for 53 coordination numbers. No formation energy or thermal conductivity was compared.", "properties": {"density": {"bar": "met", "least_change_taken_as_resolved": "12%"}, "Young's modulus": {"bar": "missed, with an error in a change of 21% (23% among films), against a bar of 11% and 64% for predicting no change", "least_change_taken_as_resolved": "26%"}, "refractive index": {"bar": "missed, with an error in a change of 4.1% among films, against a bar of 3.5% and 19% for predicting no change", "least_change_taken_as_resolved": "7%"}, "dielectric constant κ": {"bar": "missed, with an error in a change of 37% (45% among films), against a bar of 15% and 90% for predicting no change", "least_change_taken_as_resolved": "57%"}, "Tauc gap": {"bar": "missed, with an error in a change of 23%, against a bar of 9% and 39% for predicting no change", "least_change_taken_as_resolved": "26%"}, "mean bond length": {"bar": "missed, with an error in a change of 2.7% among films, against a bar of 2% and 22% for predicting no change", "least_change_taken_as_resolved": "4%"}, "mean coordination number": {"bar": "missed, with an error in a change of 13% (15% among films), against a bar of 10% and 69% for predicting no change", "least_change_taken_as_resolved": "17%"}}}, "atoms_in_the_cell": {"Al": 4, "Mg": 3, "O": 63, "Si": 27}, "density_g_per_cm3": 2.269, "youngs_modulus_gpa": 62.443, "mean_coordination": 4.029, "mean_bond_length_angstrom": 1.675, "formation_energy_ev_per_atom": -2.97, "bulk_modulus_gpa": 34.11, "shear_modulus_gpa": 26.129, "failures": [], "structure_from_the_learned_potential": {"cubic_cell_side_angstrom": 11.277, "positions_angstrom": {"Al": [[6.04, 3.52, 7.896], [1.291, 0.116, 7.149], [5.644, 11.171, 5.787], [1.546, 8.567, 0.977]], "Mg": [[2.579, 9.817, 4.533], [1.948, 6.303, 5.228], [2.364, 6.564, 8.457]], "O": [[2.063, 10.892, 8.816], [5.499, 4.617, 5.123], [5.82, 2.742, 9.41], [4.153, 11.087, 4.696], [1.103, 9.663, 10.976], [3.145, 1.922, 8.932], [10.739, 7.084, 4.057], [6.06, 5.238, 8.154], [10.701, 9.615, 3.708], [7.342, 3.002, 6.955], [2.428, 1.265, 6.568], [11.04, 0.507, 7.813], [0.442, 4.127, 0.265], [6.694, 6.022, 3.212], [2.93, 7.703, 0.336], [1.757, 6.37, 3.123], [3.236, 0.493, 11.073], [2.136, 2.037, 1.409], [2.054, 0.904, 3.739], [2.762, 8.518, 9.171], [9.752, 11.099, 10.099], [1.271, 6.081, 9.883], [1.403, 7.188, 6.865], [0.289, 2.921, 2.782], [7.072, 3.202, 0.428], [9.693, 2.29, 9.152], [0.604, 3.742, 8.793], [7.662, 9.607, 10.845], [0.079, 0.369, 2.201], [8.431, 8.539, 4.561], [4.037, 2.557, 4.434], [4.438, 3.118, 6.971], [8.994, 0.241, 3.521], [5.085, 8.939, 10.618], [0.318, 8.982, 8.452], [4.291, 0.94, 2.313], [4.333, 6.957, 2.495], [9.529, 3.004, 1.195], [9.52, 10.071, 1.333], [1.423, 9.873, 6.235], [2.362, 8.967, 2.545], [3.058, 7.89, 4.699], [8.96, 2.366, 5.009], [10.453, 8.53, 6.154], [6.61, 6.988, 5.63], [9.799, 3.934, 7.007], [0.173, 7.63, 1.46], [4.474, 2.779, 0.417], [8.113, 4.847, 5.177], [10.002, 4.923, 9.613], [6.825, 7.196, 9.886], [2.868, 4.735, 5.602], [8.084, 0.816, 0.579], [6.348, 9.609, 5.995], [0.722, 1.271, 10.166], [5.573, 5.006, 10.776], [4.269, 6.704, 9.402], [6.058, 8.568, 3.588], [7.542, 2.231, 2.773], [10.627, 5.24, 2.326], [4.92, 0.589, 7.231], [6.744, 0.864, 4.873], [6.557, 7.725, 1.156]], "Si": [[1.465, 9.461, 9.46], [10.855, 3.817, 1.601], [2.27, 0.933, 9.85], [0.589, 8.575, 6.897], [3.742, 1.642, 7.434], [8.753, 10.72, 0.051], [8.015, 1.408, 4.093], [3.616, 1.562, 0.977], [8.536, 3.53, 6.051], [10.245, 3.697, 8.534], [6.856, 8.476, 5.016], [10.016, 8.437, 4.604], [10.107, 10.732, 2.687], [4.135, 3.835, 5.442], [5.924, 7.308, 2.576], [1.107, 1.556, 2.554], [6.742, 5.599, 4.796], [2.98, 7.551, 3.127], [5.729, 3.391, 10.863], [3.81, 7.991, 10.342], [6.602, 8.399, 10.962], [8.075, 2.297, 1.253], [0.147, 6.59, 2.653], [3.705, 1.107, 3.83], [10.601, 0.959, 9.301], [0.347, 4.829, 10.064], [5.786, 5.997, 9.516]]}}, "structure_relaxed_by_dft": {"cubic_cell_side_angstrom": 11.253, "positions_angstrom": {"Al": [[6.027, 3.502, 7.875], [1.276, 0.131, 7.117], [5.633, 11.136, 5.784], [1.529, 8.562, 0.979]], "Mg": [[2.572, 9.784, 4.535], [1.939, 6.283, 5.216], [2.375, 6.552, 8.428]], "O": [[2.05, 10.882, 8.783], [5.492, 4.597, 5.101], [5.808, 2.731, 9.391], [4.146, 11.046, 4.699], [1.108, 9.67, 10.962], [3.131, 1.942, 8.913], [10.72, 7.068, 4.06], [6.035, 5.22, 8.126], [10.688, 9.599, 3.713], [7.336, 2.99, 6.944], [2.419, 1.277, 6.545], [11.006, 0.523, 7.789], [0.458, 4.132, 0.27], [6.693, 6.003, 3.194], [2.906, 7.689, 0.341], [1.747, 6.352, 3.103], [3.236, 0.485, 11.036], [2.14, 2.021, 1.407], [2.051, 0.889, 3.733], [2.755, 8.515, 9.149], [9.73, 11.079, 10.083], [1.269, 6.106, 9.863], [1.393, 7.175, 6.847], [0.309, 2.931, 2.787], [7.074, 3.211, 0.422], [9.665, 2.304, 9.145], [0.617, 3.755, 8.779], [7.638, 9.595, 10.813], [0.067, 0.38, 2.192], [8.407, 8.511, 4.531], [4.036, 2.539, 4.418], [4.44, 3.105, 6.951], [8.961, 0.223, 3.508], [5.066, 8.922, 10.603], [0.306, 8.968, 8.445], [4.289, 0.908, 2.307], [4.325, 6.928, 2.477], [9.532, 2.972, 1.185], [9.504, 10.032, 1.327], [1.409, 9.853, 6.22], [2.353, 8.953, 2.544], [3.055, 7.857, 4.688], [8.959, 2.333, 5.009], [10.41, 8.515, 6.154], [6.6, 6.958, 5.615], [9.792, 3.928, 6.994], [0.155, 7.628, 1.46], [4.478, 2.766, 0.427], [8.108, 4.818, 5.152], [9.982, 4.931, 9.604], [6.807, 7.183, 9.85], [2.857, 4.713, 5.594], [8.06, 0.809, 0.593], [6.339, 9.578, 5.997], [0.712, 1.279, 10.147], [5.55, 5.0, 10.749], [4.247, 6.688, 9.384], [6.032, 8.545, 3.582], [7.533, 2.241, 2.776], [10.58, 5.231, 2.32], [4.908, 0.581, 7.224], [6.719, 0.86, 4.863], [6.552, 7.708, 1.147]], "Si": [[1.458, 9.456, 9.444], [10.838, 3.81, 1.6], [2.259, 0.943, 9.826], [0.574, 8.561, 6.891], [3.731, 1.639, 7.421], [8.733, 10.694, 0.052], [7.995, 1.396, 4.086], [3.62, 1.544, 0.973], [8.533, 3.511, 6.038], [10.231, 3.705, 8.525], [6.839, 8.451, 5.006], [9.991, 8.421, 4.601], [10.085, 10.701, 2.68], [4.129, 3.816, 5.427], [5.914, 7.288, 2.561], [1.107, 1.553, 2.552], [6.737, 5.573, 4.774], [2.975, 7.528, 3.11], [5.723, 3.386, 10.843], [3.789, 7.977, 10.324], [6.585, 8.385, 10.929], [8.065, 2.295, 1.253], [0.134, 6.577, 2.644], [3.704, 1.087, 3.822], [10.566, 0.966, 9.281], [0.354, 4.846, 10.051], [5.764, 5.986, 9.485]]}}, "run_times": ["melt and quench on the learned potential PET-MAD-S 1.6 (with VASP's single points, to correct its pressure), 6 runs (97 to 102 atoms): 5,242 to 6,284 s each on 4 vCPUs (AMD EPYC).", "r²SCAN+rVV10 relaxation in VASP, 6 runs (97 to 102 atoms): 284 to 749 s each on 16 vCPUs (AMD EPYC).", "r²SCAN response to a field in VASP, 4 runs (97 to 102 atoms): 916 to 1,672 s each on 16 vCPUs (AMD EPYC).", "r²SCAN+rVV10 force constants in VASP, 4 runs (97 to 102 atoms): 480 to 883 s each on 16 vCPUs (AMD EPYC).", "r²SCAN+rVV10 elastic constants in VASP, 6 runs (97 to 102 atoms): 467 to 1,042 s each on 16 vCPUs (AMD EPYC, Intel Xeon).", "HSE06 levels in VASP, 4 runs (97 to 102 atoms): 107 to 181 s each on 16 vCPUs (AMD EPYC, Intel Xeon).", "r²SCAN optical spectrum in VASP, 4 runs (97 to 102 atoms): 346 to 721 s each on 16 vCPUs (AMD EPYC, Intel Xeon).", "r²SCAN response to a field in VASP (again, by damped steps, as the Born charges had missed their sum rule), 2 runs (99 to 102 atoms): 2,474 to 2,705 s each on 16 vCPUs (AMD EPYC)."]}